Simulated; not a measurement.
{"formula": "LuNi", "space_group": "Pnma", "property": "relaxed structure and ground state", "method": {"name": "r²SCANh", "program": "dft", "in_general": "The crystal is relaxed with density functional theory in a plane-wave PAW code, using r²SCANh, a hybrid of r²SCAN with a tenth of exact exchange, with spin. DFT starts from a learned potential's guess (PET-MAD or PET-OMat) where that lies near the starting structure, and from the starting structure too where the guess goes far. A few collinear magnetic orders are tried wherever a moment survives, and the relaxation keeps the starting symmetry unless such an order lowers it. All this is at 0 K, for perfectly ordered crystals, without zero-point energy, spin–orbit coupling, a Hubbard U or long-range dispersion forces. Here r²SCAN relaxes each crystal first and searches its magnetic orders. r²SCANh then relaxes it again on a coarser k-mesh, and its energy is corrected to the usual mesh by the change that r²SCAN shows between the two. That leaves an error of about 2 meV per atom in an insulator, and up to 20 in a metal. Where both functionals give a crystal no moments and a gap of over 0.15 eV, and r²SCAN shows that the coarser mesh displaces its structure, that is corrected in the same way.", "caveats": ["Elemental Ni's magnetic order and energy are in doubt, since its d orbitals have several states. In our tests in HSE06, a ferromagnet of lower symmetry lay 0.05 eV per atom below the cubic one that was compared."]}, "notes": ["r²SCANh began from r²SCAN's result, and ran on a coarser k-mesh. Its energy is corrected to the usual mesh by the change that r²SCAN shows between the two, which in a metal leaves it uncertain by 5 to 20 meV per atom.", "Elemental Ni's magnetic order and energy are in doubt, since its d orbitals have several states. In our tests in HSE06, a ferromagnet of lower symmetry lay 0.05 eV per atom below the cubic one that was compared."], "values": {"volume_Å3_per_atom": 18.47, "density_g_per_cm3": 10.5, "formation_energy_eV_per_atom": -0.438, "band_gap_eV": 0.0, "magnetic_order": "none"}, "structure": {"cell": {"a": 6.944, "b": 4.014, "c": 5.302}, "sites": [["Lu", "4c", 0.1808, 0.25, 0.1316], ["Ni", "4c", 0.0357, 0.25, 0.6254]], "relaxed_in": "r²SCANh", "starting_structure": "a calculated one from the Materials Project", "before_relaxation": {"space_group": "Pnma", "cell": {"a": 6.887, "b": 4.015, "c": 5.297}, "sites": [["Lu", "4c", 0.1798, 0.25, 0.1321], ["Ni", "4c", 0.0355, 0.25, 0.626]]}}, "notes_on_the_results": {"notes": ["Relaxed LuNi: space group Pnma, 8 atoms in the primitive cell, 18.47 Å³ per atom, 10.50 g/cm³", "Neighbours: Lu has 7 Ni at 2.80 to 2.87 Å and 6 Lu (4 at 3.46 and 2 at 3.50 Å). Ni has 2 Ni at 2.46 Å (109° apart) and 7 Lu at 2.80 to 2.87 Å.", "Formation energy: −0.438 eV per atom, from hcp Lu (space group P6_3/mmc, ferromagnetic in the lowest state that our search found in r²SCANh, unlike the real metal) and ferromagnetic fcc Ni (space group Fm-3m).", "Magnetism: no moments. No lower state with moments came from a search in r²SCAN, or from a start with high spins in r²SCANh.", "r²SCAN had relaxed the crystal to 18.42 Å³ per atom.", "Band gap (r²SCANh): none, so it is a metal."]}, "run_times": {"this_calculation": ["r²SCAN single point, 12 runs (8 atoms): from 5 s (72 k-points) to 41 s (224 k-points, spin-polarised, light settings) on 4 vCPUs (AMD EPYC), summing to 4.9 min.", "r²SCAN single point, 2 runs (16 atoms, 128 k-points, spin-polarised, light settings): 14 to 16 s each on 16 vCPUs (AMD EPYC).", "r²SCAN relaxation (8 atoms, 280 k-points, 6 steps): 14 s on 16 vCPUs (AMD EPYC).", "r²SCANh single point, 3 runs (8 atoms, 72 k-points): from 73 s to 3.6 min (spin-polarised) on 16 vCPUs, summing to 7.5 min.", "r²SCANh relaxation (8 atoms, 72 k-points, 4 steps): 5.7 min on 16 vCPUs (AMD EPYC).", "Together these used 4.0 vCPU-hours."]}}